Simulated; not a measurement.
{"formula": "MgZnO2", "space_group": "Pna2_1", "property": "lattice thermal conductivity", "of": {"temperature_K": 600}, "method": {"name": "the phonons' Boltzmann equation with three-phonon, four-phonon and isotope scattering, and wave-like tunnelling between branches, on forces from r²SCAN", "program": "The DFT code, phono3py 4.13 and FourPhonon 1.3, with our own scripts for the force constants", "known_error": "In our test of r²SCAN near 300 K on 44 crystals that are bonded in three dimensions, it lay typically 13% above single crystals' measured values and 50% above polycrystals', and one in ten was off by a factor of 2."}, "notes": ["Mg and Zn are ordered here on sites with like surroundings, over which a real sample may mix them at random. The conductivity is the ordered model's. Scattering by disorder is left out, so the disordered alloy's may be several times lower, above all where it mixes unlike masses.", "The conductivity is a mean over directions, for the perfect lattice as it is at 0 K, whether or not that survives to this temperature.", "The force constants were fitted to the forces in 86 randomly displaced supercells, with Born charges found by perturbation theory with r²SCAN.", "The strongest bonds set the cubic forces' share, which says little of a loosely held atom.", "The carriers' medians are weighted by the heat that each mode carries, and that of the free path needn't be the product of the other two. These medians follow whichever modes still carry the heat, so more scattering can raise them.", "Branches are counted from the lowest at each wavevector.", "The phonons' mesh has 441 wavevectors, and a listed mode's share of the heat is that of all its equivalent wavevectors together. The modes nearest Γ also stand for the longer waves that the mesh misses, so their shares, and those of the lowest frequencies, depend on the mesh.", "Tunnelling between branches is in the conductivity, and is left out of the shares of the heat and of the medians.", "The grains' walls are taken to scatter every phonon. The values by axis within one grain have the bulk crystal's tunnelling.", "An element's sites are numbered in the order in which the structure lists them.", "Wavevectors q are in the reciprocal axes of the conventional cell.", "The remaining notes are on the crystal's structure and ground state.", "The gap in r²SCAN is typically 20 to 30% too narrow, by our tests."], "structure": {"cell": {"a": 5.644, "b": 6.494, "c": 5.154}, "sites": [["Mg", "4a", 0.0863, 0.1249, 0], ["Zn", "4a", 0.0825, 0.6251, -0.0002], ["O", "4a", 0.083, 0.1232, 0.6164], ["O", "4a", 0.0825, 0.6267, 0.6142]], "relaxed_in": "r²SCAN", "starting_structure": "a calculated one from the Alexandria database"}, "values": {"conductivity_W_per_m_K": 11, "conductivity_by_axis_W_per_m_K": {"a": 11, "b": 10, "c": 12}, "isotopically_pure_conductivity_W_per_m_K": 11, "conductivity_in_100_nm_grains_W_per_m_K": 6.9, "conductivity_by_axis_within_one_100_nm_grain_W_per_m_K": {"a": 6.3, "b": 6.2, "c": 8.1}, "frequency_below_which_heat_is_carried_in_100_nm_grains_cm-1": {"50%": 89, "90%": 231}, "percent_of_heat_by_the_lowest_three_branches_in_100_nm_grains": 65, "lattice_thermal_diffusivity_mm2_per_s": 3.4, "isochoric_heat_capacity_MJ_per_m3_K": 3.26, "heat_carriers": {"median_free_path_nm": 64, "median_speed_km_per_s": 3.2, "median_lifetime_ps": 16, "percent_of_heat_capacity_that_carries_half_the_heat": 0.78}, "frequency_below_which_heat_is_carried_cm-1": {"50%": 70, "90%": 168}, "percent_of_heat_by_frequency_cm-1": {"0 to 50": 25, "50 to 75": 32, "75 to 100": 16, "100 to 125": 9, "125 to 150": 5, "150 to 175": 3, "175 to 200": 1, "200 to 225": 2, "225 to 250": 1, "over 250": 5}, "percent_of_heat_by_branch": {"1": 29, "2": 28, "3": 22, "4": 3, "5": 2, "6": 2, "7 to 48": 15}, "modes_that_carry_the_most_heat": [{"branch": 3, "at": "q = (0, 1/7, 0)", "equivalent_wavevectors": 2, "frequency_cm-1": 50, "speed_km_per_s": 6.7, "lifetime_ps": 46, "percent_of_heat": 3.3}, {"branch": 3, "at": "q = (1/7, 0, 0)", "equivalent_wavevectors": 2, "frequency_cm-1": 58, "speed_km_per_s": 6.7, "lifetime_ps": 33, "percent_of_heat": 2.9}, {"branch": 3, "at": "q = (0, 1/7, 1/9)", "equivalent_wavevectors": 4, "frequency_cm-1": 68, "speed_km_per_s": 6.4, "lifetime_ps": 22, "percent_of_heat": 2.5}, {"branch": 2, "at": "q = (1/7, 1/7, 1/9)", "equivalent_wavevectors": 8, "frequency_cm-1": 44, "speed_km_per_s": 3.3, "lifetime_ps": 42, "percent_of_heat": 2.4}, {"branch": 3, "at": "q = (1/7, 1/7, 1/9)", "equivalent_wavevectors": 8, "frequency_cm-1": 89, "speed_km_per_s": 6.2, "lifetime_ps": 11, "percent_of_heat": 2.1}, {"branch": 3, "at": "q = (1/7, 1/7, 0)", "equivalent_wavevectors": 4, "frequency_cm-1": 75, "speed_km_per_s": 6.3, "lifetime_ps": 16, "percent_of_heat": 2.0}, {"branch": 3, "at": "q = (0, 0, 1/9)", "equivalent_wavevectors": 2, "frequency_cm-1": 52, "speed_km_per_s": 7.0, "lifetime_ps": 26, "percent_of_heat": 2.0}, {"branch": 3, "at": "q = (1/7, 0, 1/9)", "equivalent_wavevectors": 4, "frequency_cm-1": 73, "speed_km_per_s": 6.4, "lifetime_ps": 15, "percent_of_heat": 1.9}], "heat_capacity_weighted_anharmonic_linewidth_percent_of_frequency": 2.1, "cubic_forces_at_classical_thermal_displacements_percent_of_harmonic": 28, "four_phonon_percent_of_heat_carrying_phonons_scattering": 12, "tunnelling_percent_of_conductivity": 4}, "ground_state": {"method": "r²SCAN", "program": "dft", "energy_above_hull_meV_per_atom": 52, "magnetic_order": "none"}, "notes_on_the_results": {"notes": ["The conductivity would be 13% higher without four-phonon scattering, and 1% lower in the relaxation-time approximation.", "Our own correction for the longest sound waves, which phono3py's mesh samples poorly, gives 14% of the conductivity.", "Tunnelling isn't calculated again for the mean values without four-phonon scattering, with one isotope of each element and in grains, but is held at 0.44 W/(m K).", "By the fitted force constants, the lowest optical mode at Γ is 108 cm⁻¹, moving the atoms mostly along b, with 67% of its kinetic energy on Zn, 19% on O and 14% on Mg; and the lowest mode of the waves that double the cell, at q = (1/2, 0, 0), is 81 cm⁻¹, moving the atoms mostly along b, with 63% of its kinetic energy on Zn, 22% on O (11% on O2 and 10% on O1) and 15% on Mg.", "A separate calculation of its harmonic spectrum, by frozen waves, found no imaginary mode at its own wavevectors."]}, "run_times": {"this_property": ["Drawing of randomly displaced supercells: 2 s on 4 vCPUs (AMD EPYC).", "r²SCAN single point, 62 runs: from 7 s (80 atoms, 4 k-points) to 15 s (80 atoms, 6 k-points) on 16 vCPUs (AMD EPYC), summing to 11 min.", "r²SCAN single point, 28 runs: from 13 s (48 atoms, 4 k-points) to 24 s (80 atoms, 3 k-points) on 4 vCPUs (AMD EPYC), summing to 8.0 min.", "r²SCAN DFPT permittivity and Born charges with their ground state (16 atoms, 96 k-points, further k-points of its own for the field's response): 23 s on 16 vCPUs (AMD EPYC).", "phono3py and FourPhonon, phonon Boltzmann transport with three-phonon scattering and randomly sampled four-phonon processes, after a fit of force constants to given forces (16 atoms, 441 three-phonon q-points): 5.4 min on 16 vCPUs (Intel Xeon).", "Together these used 5.0 vCPU-hours."]}}